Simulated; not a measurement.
{"formula": "CoNi2Pt", "space_group": "I-4m2", "property": "magnetocrystalline anisotropy and orbital moments", "method": {"name": "r²SCAN with spin–orbit coupling, in the projected form, by second variation, summed by tetrahedra", "program": "dft", "known_error": "On 20 ferromagnetic metals in our tests, given their measured structures and orders, it had the measured easy direction for 16 and the anisotropy constant within a factor of two for 10, but another order can reverse its sign. r²SCAN has no unique form for spins that can tilt. On 60 random magnets with small cells, in the DFT code but with smearing, older PAW data and coarser k-meshes, the spin–orbit part in its multicollinear form, which we trust less, differed from the projected form's by a median of 21%, and had the other sign for 6. In the projected form, second variation came within 10% of self-consistent runs for 56 of the 58 of those that had both."}, "notes": ["The anisotropy field is 2K/M, the magnetic hardness is √(K/μ₀M²), and the bound on the energy product is for a coercivity as large as that field.", "With so heavy an element, second variation can be a third off a self-consistent result.", "The anisotropy is for 0 K, and includes the dipolar energy. We haven't tested the orbital moments against measurements.", "An element's sites are numbered as they come in the structure.", "The remaining notes are on the crystal's structure and ground state.", "r²SCAN puts the magnetic metals Cr, Fe and Co too low in energy beside many of their compounds, so one that has been made can seem unstable, most of all where that element is among its competing phases.", "r²SCAN can give a metal moments that are too large, or that the real one lacks, and can choose the wrong order."], "structure": {"cell": {"a": 3.635, "c": 7.239}, "sites": [["Co", "2a", 0, 0, 0], ["Ni", "2b", 0, 0, 0.5], ["Ni", "2c", 0, 0.5, 0.25], ["Pt", "2d", 0, 0.5, 0.75]], "relaxed_in": "r²SCAN", "starting_structure": "a calculated one from the Alexandria database"}, "values": {"anisotropy_constant_MJ_per_m3": 0.91, "anisotropy_energy_meV_per_magnetic_atom": 0.091, "easy_axis": "c", "direction_is_clear_of_the_k_point_error": true, "anisotropy_field_T": 2.4, "magnetic_hardness_parameter": 1.14, "bound_on_the_energy_product_kJ_per_m3": 176, "spin_magnetisation_T": 0.94, "orbital_moments_μB": {"spins along c": {"Co": 0.095, "Ni1": 0.046, "Ni2": 0.018, "Pt": 0.112}, "spins along a": {"Co": 0.085, "Ni1": 0.039, "Ni2": 0.034, "Pt": 0.108}}}, "ground_state": {"method": "r²SCAN", "program": "dft", "energy_above_hull_meV_per_atom": 19, "magnetic_order": "ferromagnetic"}, "notes_on_the_results": {"notes": ["Spin–orbit coupling is added to the collinear state by second variation. In r²SCAN the spin moments within atomic spheres are Co 2.06, Ni1 0.84, Ni2 0.85, Pt 0.40 μB. The magnetic atoms are taken to be those of Co, Ni1 and Ni2.", "The easy axis is c. Spins at right angles to it, along a, cost 0.091 meV per magnetic atom more, so K = 0.91 MJ/m³, to within about 0.10 from the k-points and how they are summed.", "In meV per magnetic atom, the energy along a less that along c is made of +0.106 from spin–orbit coupling in second variation with smearing, −0.014 from removing the smearing and −0.002 from the dipolar fields between the atoms (without a sample's shape). Half the change in each element's spin–orbit energy is Co −0.098, Ni −0.051, Pt +0.229. That splits what two elements cause together equally between them, and would add up to the first part if second order were exact.", "Orbital moments are means over a site's atoms, projected on orthogonalised (Löwdin) atomic orbitals, in second variation, and positive where parallel to the atom's spin.", "The dipolar part is summed over the spin density of the run without spin–orbit coupling. It leaves out each atom's field on itself, taking an atom to be all the points that lie nearest to it.", "In its projected form, r²SCAN sees the spin density only along the direction that is being tested, so a tilt of the spins away from that direction has no exchange field.", "The finest k-mesh has 23,328 points. The directions' energies are summed on it by tetrahedra, which have no smearing but converge more slowly with the k-mesh. The density, the spin and orbital moments and the elements' shares have a Gaussian smearing of 0.1 eV. The PAW data and the cutoff, of 627 eV, are the defaults of the DFT code."]}, "run_times": {"this_property": ["r²SCAN single point (4 atoms, 864 k-points, spin-polarised): 18 s on 4 vCPUs (Intel Xeon).", "NumPy and SciPy, dipolar sum over the spin density: 1 s on 4 vCPUs (Intel Xeon).", "r²SCAN single point with force-theorem magnetic anisotropy, continued from the converged state, 2 runs (4 atoms, 864 k-points, spin-polarised): 2.1 min (6,912-point k-mesh for the non-self-consistent bands) and 4.6 min (23,328-point k-mesh for the non-self-consistent bands) on 4 vCPUs (Intel Xeon).", "Together these used 28 vCPU-minutes."]}}